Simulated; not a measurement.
{"formula": "YScAgAl", "space_group": "F-43m", "property": "plasma frequency and Fermi velocity", "method": {"name": "r²SCAN", "program": "The DFT code and BoltzTraP2 26.3.1", "known_error": "In our tests on 28 metals, its plasma frequencies missed the measured ones by 13% in the median and were mostly too high, most of all in the magnets Fe and FeSn, at 1.7 and 2.6 times the measured."}, "notes": ["BoltzTraP2 interpolated the bands from 511 irreducible k-points. The sums over the Fermi surface are at 300 K, without spin–orbit coupling. The plasma frequency is Drude's, unscreened. All electrons are taken to have one mean free path λ, which isn't calculated. Correlations that make electrons heavier are left out."], "structure": {"cell": {"a": 7.065}, "sites": [["Y", "4a", 0, 0, 0], ["Sc", "4b", 0.5, 0.5, 0.5], ["Ag", "4c", 0.25, 0.25, 0.25], ["Al", "4d", 0.75, 0.75, 0.75]], "relaxed_in": "r²SCAN", "starting_structure": "a calculated one from the Alexandria database"}, "values": {"plasma_frequency_eV": 3.24, "rms_fermi_velocity_1e5_m_per_s": 3.98, "resistivity_times_mean_free_path_1e-16_ohm_m2": 19.4}, "ground_state": {"method": "r²SCAN", "program": "dft", "energy_above_hull_meV_per_atom": 39, "magnetic_order": "none"}, "notes_on_the_results": {"notes": ["On their own k-mesh, these sums have 0.56 states per eV and atom at the Fermi level."]}, "run_times": {"this_property": ["r²SCAN single point with band energies, 7 runs (4 atoms, 8×8×8 k-mesh): from 7 s (bands at 45 k-points) to 19 s (bands at 511 k-points) on 4 vCPUs (AMD EPYC), summing to 86 s.", "BoltzTraP2, band interpolation and Boltzmann transport, 4 runs (4 atoms): from 5 s (3 bands, 45 irreducible k-points) to 7 s (4 bands, 511 irreducible k-points) on 4 vCPUs (AMD EPYC), summing to 23 s.", "Together these used 7.3 vCPU-minutes."]}}